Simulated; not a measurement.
{"formula": "MgVPt14", "space_group": "P4/mmm", "property": "altermagnetism and spin splitting", "method": {"name": "r²SCAN", "program": "dft", "known_error": "Its classing of a given order agreed with a second analysis for all 137 antiferromagnets in our tests, so it is as sure as the calculated order and structure."}, "notes": ["The values leave out spin–orbit coupling.", "The remaining notes are on the crystal's structure and ground state.", "r²SCAN can give a metal moments that are too large, or that the real one lacks, and can choose the wrong order."], "caution": "The crystal's structure or ground state is in some doubt; see the notes after the results.", "values": {"is_altermagnet": false, "largest_spin_moment_within_a_sphere_μB": 1.1}, "structure": {"cell": {"a": 5.517, "c": 7.931}, "sites": [["Mg", "1a", 0, 0, 0], ["V", "1c", 0.5, 0.5, 0], ["Pt", "1b", 0, 0, 0.5], ["Pt", "1d", 0.5, 0.5, 0.5], ["Pt", "2e", 0, 0.5, 0.5], ["Pt", "2f", 0, 0.5, 0], ["Pt", "8r", 0.2525, 0.2525, 0.2427]], "relaxed_in": "r²SCAN", "starting_structure": "a calculated one from the Alexandria database"}, "ground_state": {"method": "r²SCAN", "program": "dft", "energy_above_hull_meV_per_atom": 28, "magnetic_order": "antiferromagnetic", "kind_of_order_is_decided_in_this_method": false}, "notes_on_the_results": {"notes": ["In the calculated order, spins are parallel out to 7.80 Å, and opposed in all of the V–V pairs at 7.93 Å and in all at 9.66 Å. The real crystal's pattern can be another.", "It isn't an altermagnet, since a translation takes one spin's atoms to the other's, which makes the two spins' bands the same at every k-point. None of the orders that were searched is one.", "The remaining notes are on the crystal's structure and ground state.", "The magnetic order is undecided, since the lowest states are too close to rank with confidence."]}}